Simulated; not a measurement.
{"formula": "Sc4BBi2", "space_group": "I4/mmm", "property": "surface energy and work function", "of": {"face": "(1 0 1)", "terminations": ["half a plane of Bi, with Sc at 0.64 Å beneath it as cut", "half a plane of Bi, with Sc at 0.89 Å beneath it as cut"]}, "method": {"name": "r²SCAN on a slab", "program": "dft", "known_error": "In our r²SCAN tests, work functions were 0.2 eV too low on average and up to 0.7 (37 faces of 16 crystals), and five elements' mean surface energies within 21% of measurement; compounds' are untested."}, "notes": ["The surface stress is rough: in our test on one face of a metal, it went from 0.8 to 1.9 N/m with the mesh and the thickness.", "The cut leaves half of one plane on each side, and a face that ends in a whole plane can have very different values.", "The cut breaks 20.6 Sc–Bi (3.04 to 3.26 Å), 11.0 Sc–Sc (3.26 to 3.27 Å) and 2.8 Sc–B (2.30 Å) bonds per nm², for the two new faces together.", "The slab's two sides differ, so its energy and stress are their means, and any pair of numbers is in the order of the terminations.", "The slab is bare and stoichiometric. A learned potential (PET-OMat) chose its cut and starting positions, from which r²SCAN relaxed it, with its middle held. A reconstruction may have been missed, and no other thickness was tried.", "The values leave out spin–orbit coupling."], "structure": {"cell": {"a": 4.607, "c": 15.099}, "sites": [["Sc", "4c", 0, 0.5, 0], ["Sc", "4e", 0, 0, 0.154], ["B", "2a", 0, 0, 0], ["Bi", "4e", 0, 0, 0.3551]], "relaxed_in": "r²SCAN", "starting_structure": "a calculated one from the Alexandria database", "slab": {"atoms": 56, "thickness_A": 17.6, "surface_cell": {"a": 8.22, "b": 9.21, "gamma": 73.7}}}, "values": {"mean_surface_energy_J_per_m2": 1.14, "work_function_eV": [3.52, 3.93], "mean_tensile_surface_stress_averaged_over_directions_N_per_m": 0.9, "outer_atoms_move_out_from_slab_middle_A": [{"Bi": -0.16}, {"Bi": -0.17}]}, "ground_state": {"method": "r²SCAN", "program": "dft", "energy_above_hull_meV_per_atom": 7, "magnetic_order": "none"}, "notes_on_the_results": {"notes": ["Another cut of this face gives 1.17 J/m², as the mean of its two sides.", "Another cut of this face gives 1.2 J/m²."]}, "run_times": {"this_property": ["The learned potential PET-OMat, first guess at the structure, which DFT may not use (7 atoms): 7 s on 4 vCPUs (AMD EPYC).", "The learned potential PET-OMat, screening and relaxations of candidate slabs, 3 runs (at most 112 atoms): from 47 s (1 face) to 3.7 min (14 faces) on 16 vCPUs (AMD EPYC), summing to 5.4 min.", "r²SCAN relaxation in a fixed cell, 6 runs (cell with vacuum): from 9 s (14 atoms, 64 k-points, 4 steps) to 6.1 min (56 atoms, 20 k-points, 6 steps) on 16 vCPUs, summing to 16 min.", "r²SCAN single point, 4 runs: from 53 s (14 atoms, 144 k-points, cell with vacuum) to 5.0 min (7 atoms, 1,440 k-points) on 4 vCPUs (Intel Xeon), summing to 11 min.", "r²SCAN single point, 7 runs: from 23 s (14 atoms, 630 k-points) to 6.3 min (56 atoms, 42 k-points, cell with vacuum) on 16 vCPUs, summing to 16 min.", "Together these used 11 vCPU-hours.", "These runs were for 6 cuts of its faces together."]}}